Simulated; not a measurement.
{"formula": "Hf2TiNi2Rh2As4", "space_group": "Pm", "property": "plasma frequency and Fermi velocity", "method": {"name": "r²SCAN", "program": "The DFT code and BoltzTraP2 26.3.1", "known_error": "In our tests on 28 metals, its plasma frequencies missed the measured ones by 13% in the median and were mostly too high, most of all in the magnets Fe and FeSn, at 1.7 and 2.6 times the measured."}, "notes": ["BoltzTraP2 interpolated the bands from 335 irreducible k-points. The sums over the Fermi surface are at 300 K, without spin–orbit coupling. The plasma frequency is Drude's, unscreened. All electrons are taken to have one mean free path λ, which isn't calculated. Correlations that make electrons heavier are left out."], "values": {"plasma_frequency_eV": 2.08, "rms_fermi_velocity_1e5_m_per_s": 2.07, "resistivity_times_mean_free_path_1e-16_ohm_m2": 25.3, "lowest_plasma_frequency_eV": 1.31, "highest_plasma_frequency_eV": 2.51, "resistivity_times_mean_free_path_along_best_axis_1e-16_ohm_m2": 17.8, "resistivity_times_mean_free_path_along_worst_axis_1e-16_ohm_m2": 55.7}, "structure": {"cell": {"a": 6.339, "b": 3.802, "c": 7.333, "beta": 89.87}, "sites": [["Hf", "1a", 0, 0, 0], ["Hf", "1b", 0.074, 0.5, 0.6284], ["Ti", "1a", 0.5188, 0, 0.1371], ["Ni", "1a", 0.916, 0, 0.3691], ["Ni", "1b", 0.1727, 0.5, 0.2585], ["Rh", "1a", 0.3758, 0, 0.7476], ["Rh", "1b", 0.7077, 0.5, 0.8884], ["As", "1a", 0.2982, 0, 0.4213], ["As", "1a", 0.7598, 0, 0.6678], ["As", "1b", 0.3091, 0.5, 0.9569], ["As", "1b", 0.7829, 0.5, 0.2264]], "relaxed_in": "r²SCAN", "starting_structure": "a calculated one from the Open Quantum Materials Database"}, "ground_state": {"method": "r²SCAN", "program": "dft", "energy_above_hull_meV_per_atom": 48, "magnetic_order": "none"}, "notes_on_the_results": {"notes": ["The plasma frequency is 2.51 eV along b, 2.24 at 4° from the normal to the bc plane and 1.31 at 4° from c, with a root mean square of 2.08. On their own k-mesh, these sums have 0.62 states per eV and atom at the Fermi level.", "The resistivity times λ is 17.8 × 10⁻¹⁶ Ω m² along b, 22.6 at 4° from the normal to the bc plane and 55.7 at 4° from c, with a harmonic mean of 25.3."]}, "run_times": {"this_property": ["r²SCAN single point with band energies, 3 runs (11 atoms, 240 k-points): from 30 s (bands at 335 k-points) to 37 s (bands at 124 k-points) on 16 vCPUs, summing to 1.7 min.", "BoltzTraP2, band interpolation and Boltzmann transport, 2 runs (11 atoms, 5 bands): 3 s (124 irreducible k-points) and 3 s (335 irreducible k-points) on 4 vCPUs (AMD EPYC).", "Together these used 28 vCPU-minutes."]}}